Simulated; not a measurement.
{"formula": "Ca2YScS4", "space_group": "P2/m", "property": "orbital make-up of the electronic states", "method": {"name": "r²SCAN, with Löwdin's projections of the states", "program": "our DFT code", "known_error": "In our tests on 61 crystals, our DFT code and VASP agreed within 0.05 eV on a centre and 1 point on a share nine times in ten, but another choice of orbitals often changes a share by 10 to 60% of itself, and typically moves a centre by 0.1 eV, or by 0.3 for an early metal's d and 0.7 for a metal's p."}, "notes": ["Our DFT code projects the states on free atoms' orbitals, made orthogonal by Löwdin's method, and our own script averages over energy, so counts and shares are approximate.", "A shell's centre is the mean energy of the middle 80% of its filled states, over all its element's atoms, and its marks are the means around their 10% and 90% points. Its count includes its share of the bonds, so a formally empty shell has one too.", "Energies are from the Fermi level, and states are counted down to −17 eV. A shell may have gaps between its marks, so its centre is a mean and needn't be a level. Weight in a distant band can pull a mark far out, and the centre too.", "Densities of states are of both spins, and are converged to about 5%, except beside narrow peaks and in dips. Those at the Fermi level are averaged over about 0.1 eV, so beside a steep edge they take in its tail.", "The rest of the states lies in shells that aren't named, such as most elements' outer s, or in no orbital, as between the atoms. Most metals' empty p shells aren't projected on, so their neighbours' counts and shares take in part of that weight.", "The empty d shell of Ca is projected on for the shares, and not for the counts.", "The d shells of Ca, Y and Sc are wide enough to take in part of the neighbours' states, so their weight in the filled states and at the Fermi level can be too high."], "values": {"filled_shells": {"Y 4d": {"electrons_per_atom": 2.2, "centre_eV": null, "lower_mark_eV": null, "upper_mark_eV": -0.3}, "Sc 3d": {"electrons_per_atom": 1.9, "centre_eV": -3.3, "lower_mark_eV": null, "upper_mark_eV": -0.1}, "S 3p": {"electrons_per_atom": 5.0, "centre_eV": -5.07, "lower_mark_eV": -6.2, "upper_mark_eV": -4.2}}, "states_at_the_fermi_level_per_eV_per_atom": 0.38, "mean_states_per_eV_per_atom_in_ranges_from_the_fermi_level": {"−1.5 to 0 eV": 0.17, "−0.3 to 0 eV": 0.36, "0 to 0.3 eV": 0.39, "0 to 1.5 eV": 0.55}, "shares_at_the_fermi_level_percent": {"Sc 3d": 43, "Y 4d": 25, "Ca 3d": 17, "S 3p": 7, "the rest": 7}, "states_at_the_fermi_level_per_eV_per_atom_of_its_element": {"Ca 3d": 0.27, "Y 4d": 0.76, "Sc 3d": 1.33, "S 3p": 0.056}}, "structure": {"cell": {"a": 6.706, "b": 3.878, "c": 6.827, "beta": 109.13}, "sites": [["Ca", "1a", 0, 0, 0], ["Ca", "1e", 0.5, 0.5, 0], ["Y", "1f", 0, 0.5, 0.5], ["Sc", "1g", 0.5, 0, 0.5], ["S", "2m", 0.2543, 0, 0.7411], ["S", "2n", 0.2616, 0.5, 0.264]], "relaxed_in": "r²SCAN", "starting_structure": "a calculated one from the Alexandria database"}, "ground_state": {"method": "r²SCAN", "program": "our DFT code", "energy_above_hull_meV_per_atom": 42, "magnetic_order": "none"}, "notes_on_the_results": {"notes": ["Part of Y 4d lies far down, among the s bands, which pull its lower mark down to −12.7 eV, and can pull its centre too, which comes out at −4.71 eV, so neither is given as a value.", "Part of Sc 3d lies far down, among the s bands, which pull its lower mark down to −9.2 eV, so that isn't given as a value.", "Within 1.5 eV of the Fermi level the density of states, per eV and atom and averaged over about 0.1 eV, is highest (1.11) at the upper end of that range. Unaveraged, it is under 0.002, as in a gap or a very light band, from about −3.36 to −1.31 eV."]}, "run_times": {"this_property": ["Our DFT code, r²SCAN single point with density of states, 2 runs (8 atoms, 324 k-points, 1,870-point k-mesh for the density of states): 23 to 25 s each on 16 vCPUs (AMD EPYC).", "Of these, the runs added for the analysis of the shells (methods run: r²SCAN) used 6.1 vCPU-minutes.", "Of these, the runs added for the analysis of the Fermi level (methods run: r²SCAN) used 6.7 vCPU-minutes.", "A calculation may also rest on runs that weren't added for it."]}}